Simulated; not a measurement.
{"formula": "SrNb5Se8", "space_group": "C2/m", "property": "orbital make-up of the electronic states", "method": {"name": "r²SCAN, with Löwdin's projections of the states", "program": "our DFT code", "known_error": "In our tests on 61 crystals, our DFT code and VASP agreed within 0.05 eV on a centre and 1 point on a share nine times in ten, but another choice of orbitals often changes a share by 10 to 60% of itself, and typically moves a centre by 0.1 eV, or by 0.3 for an early metal's d and 0.7 for a metal's p."}, "notes": ["Our DFT code projects the states on free atoms' orbitals, made orthogonal by Löwdin's method, and our own script averages over energy, so counts and shares are approximate.", "A shell's centre is the mean energy of the middle 80% of its filled states, over all its element's atoms, and its marks are the means around their 10% and 90% points. Its count includes its share of the bonds, so a formally empty shell has one too.", "Energies are from the Fermi level, and states are counted down to −17 eV. A shell may have gaps between its marks, so its centre is a mean and needn't be a level. Weight in a distant band can pull a mark far out, and the centre too.", "Densities of states are of both spins, and are converged to about 5%, except beside narrow peaks and in dips. Those at the Fermi level are averaged over about 0.1 eV, so beside a steep edge they take in its tail.", "The rest of the states lies in shells that aren't named, such as most elements' outer s, or in no orbital, as between the atoms. Most metals' empty p shells aren't projected on, so their neighbours' counts and shares take in part of that weight.", "The empty d shell of Sr is projected on for the shares, and not for the counts.", "The d shell of Sr is wide enough to take in part of the neighbours' states, so its weight at the Fermi level can be too high.", "These states are calculated without spin–orbit coupling, which would split Se 4p."], "caution": "The crystal's structure or ground state is in some doubt; see the notes after the results.", "structure": {"cell": {"a": 18.331, "b": 3.543, "c": 9.366, "beta": 104.69}, "sites": [["Sr", "2a", 0, 0, 0], ["Nb", "2d", 0, 0.5, 0.5], ["Nb", "4i", 0.1403, 0, 0.486], ["Nb", "4i", 0.2125, 0, 0.8773], ["Se", "4i", 0.0744, 0, 0.689], ["Se", "4i", 0.2603, 0, 0.3408], ["Se", "4i", 0.3544, 0, 0.9988], ["Se", "4i", 0.4223, 0, 0.7045]], "relaxed_in": "r²SCAN", "starting_structure": "a calculated one from the Materials Project"}, "values": {"filled_shells": {"Nb 4d": {"electrons_per_atom": 4.2, "centre_eV": -2.84, "lower_mark_eV": null, "upper_mark_eV": -0.4}, "Se 4p": {"electrons_per_atom": 4.5, "centre_eV": -4.11, "lower_mark_eV": -5.9, "upper_mark_eV": -2.1}}, "states_at_the_fermi_level_per_eV_per_atom": 0.25, "mean_states_per_eV_per_atom_in_ranges_from_the_fermi_level": {"−1.5 to 0 eV": 0.47, "−0.3 to 0 eV": 0.44, "0 to 0.3 eV": 0.18, "0 to 1.5 eV": 0.47}, "shares_at_the_fermi_level_percent": {"Nb 4d": 76, "Se 4p": 18, "Sr 4d": 1, "the rest": 5}, "states_at_the_fermi_level_per_eV_per_atom_of_its_element": {"Sr 4d": 0.043, "Nb 4d": 0.54, "Se 4p": 0.081}}, "ground_state": {"method": "r²SCAN", "program": "our DFT code", "energy_above_hull_meV_per_atom": 110, "magnetic_order": "antiferromagnetic", "kind_of_order_is_decided_in_this_method": false}, "notes_on_the_results": {"notes": ["Part of Nb 4d lies far down, among the s bands, which pull its lower mark down to −7.9 eV, so that isn't given as a value.", "Within 1.5 eV of the Fermi level the density of states, per eV and atom and averaged over about 0.1 eV, is highest (0.69) at +1.45 eV. Within 1.5 eV of the Fermi level it is lowest (0.18) at +0.15 eV.", "The remaining notes are on the crystal's structure and ground state.", "The magnetic order is undecided, since the lowest states are too close to rank with confidence. DFT often gives a metal weak moments that the real one lacks, so this one's may not be real."]}, "run_times": {"this_property": ["Our DFT code, r²SCAN single point with density of states, 2 runs (28 atoms, 300 k-points, 1,444-point k-mesh for the density of states, spin-polarised): 10 to 11 min each on 16 vCPUs (AMD EPYC).", "Of these, the runs added for the analysis of the shells (methods run: r²SCAN) used 3.0 vCPU-hours.", "Of these, the runs added for the analysis of the Fermi level (methods run: r²SCAN) used 2.8 vCPU-hours.", "A calculation may also rest on runs that weren't added for it."]}}